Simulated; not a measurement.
{"formula": "Na3Cr4F12", "space_group": "R-3", "property": "effective masses", "method": {"name": "r²SCAN+U without spin–orbit coupling or phonons, as the bare bands' conductivity masses, averaged over each edge's carriers at 300 K", "program": "The DFT code and BoltzTraP2 26.3.1"}, "notes": ["A carrier's mass is the harmonic mean over directions.", "The distance to the next band is the least at one k-point, among the states within 0.1 eV of the edge.", "A density-of-states mass is that of one band with both spins which would hold as many carriers.", "The moments are held in their order, which a real crystal may have lost at 300 K. Another order, even of nearly the same energy, can halve or double a heavy mass.", "These masses can depend strongly on the U, and with the same U two codes differed by a quarter in one of our tests. Real carriers in such a crystal may hop as small polarons, which are left out.", "Coordinates of k are in the reciprocal axes of the conventional cell.", "The remaining notes are on the crystal's structure and ground state.", "In our tests on five chlorides and bromides, the gap in r²SCAN with a U was up to 1.5 eV too narrow. We have tested no fluoride, whose gap may be several eV too narrow.", "r²SCAN+U can choose the wrong magnetic order, or give one to a crystal that really has none."], "caution": "Some of these results are doubtful; see the notes after them.", "values": {"electron_mass_mₑ": 3.7, "electron_masses_by_direction_mₑ": {"in the ab plane": 3.6, "along c": 3.8}, "electron_density_of_states_mass_mₑ": 4.8, "effective_density_of_conduction_states_at_300_K_per_cm3": 2.7e+20, "conduction_bottom_at": "Γ", "distance_to_the_next_conduction_band_of_its_spin_eV": 0.0, "distance_to_the_conduction_bottom_of_the_other_spin_eV": 1.42, "hole_mass_mₑ": 3.9, "hole_masses_by_direction_mₑ": {"in the ab plane": 3.8, "along c": 4.3}, "hole_density_of_states_mass_mₑ": 5.2, "effective_density_of_valence_states_at_300_K_per_cm3": 3e+20, "valence_top_at": "near k = (0, 0, 0.75)", "distance_to_the_next_valence_band_of_its_spin_eV": 0.01, "distance_to_the_valence_top_of_the_other_spin_eV": "over 3"}, "structure": {"cell": {"a": 11.144, "c": 6.915}, "sites": [["Na", "9d", 0.5, 0, 0.5], ["Cr", "3a", 0, 0, 0], ["Cr", "9e", 0.5, 0, 0], ["F", "18f", 0.028, 0.1561, 0.1552], ["F", "18f", 0.036, 0.2793, 0.5527]], "relaxed_in": "r²SCAN+U (U = 1 eV on Cr)", "starting_structure": "a calculated one from the Alexandria database"}, "ground_state": {"method": "r²SCAN+U", "program": "dft", "energy_above_hull_meV_per_atom": 49, "magnetic_order": "ferromagnetic"}, "notes_on_the_results": {"notes": ["Two bands of one spin meet at the conduction bottom, to within 5 meV.", "Holes, whose edge lies at a point near k = (0, 0, 0.75): 3.77 mₑ in the ab plane and 4.30 along c, with a harmonic mean of 3.93. Their density-of-states mass, that of one band with both spins which would hold as many carriers as all their valleys do, is 5.24 mₑ. At the edge's own wavevector, the next band of its spin lies 0.06 eV lower. Among the states within 0.1 eV of the edge, that vertical distance falls to about 0.01 eV. The other spin's edge lies about 5.34 eV lower.", "HSE06 puts the conduction bottom at zone-boundary point k = (0.5, 0.5, 0), so the electrons' masses may differ from these.", "HSE06 puts the valence top at zone-boundary point k = (0.5, 0.5, 0), so the holes' masses may differ from these.", "The gap of these bands, 1.11 eV, is well under HSE06's, 2.63, but HSE06 can overstate the gaps of such compounds, so either may be the nearer.", "The remaining notes are on the crystal's structure and ground state.", "The lowest calculated mixture of competing phases rests on the fitted energy of Cr, with which that metal's compounds are usually off by 0.1 eV for each of its atoms, and seldom by over 0.3. Alloys and other metal-rich compounds of Cr are left out in r²SCAN+U, and one of them might lower the mixture."], "on_the_method": {"known_error": "We have no test on magnets or on bands as narrow as its electrons' and holes', whose masses depend strongly on the functional and the U, and whose real carriers often hop as small polarons."}}, "run_times": {"this_property": ["r²SCAN+U single point with band energies, 6 runs (19 atoms, 256 k-points, spin-polarised): from 14 s (bands at 1 k-point) to 73 s (bands at 320 k-points) on 16 vCPUs (Intel Xeon), summing to 5.0 min.", "BoltzTraP2, band interpolation and Boltzmann transport (19 atoms, 6 bands, 550 irreducible k-points): 6 s on 4 vCPUs (AMD EPYC).", "Together these used 81 vCPU-minutes."]}}